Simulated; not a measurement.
{"property": "core-level binding energies and their shifts (XPS)", "surface": "aminated monoclinic HfO₂(001), with 3.8 bridging NH₂ and 3.8 bridging OH per nm²", "species": "MoF6 (molybdenum hexafluoride), adsorbed whole. Its Mo is bonded to 1 O of the surface; 2 of its F are each bonded to 1 Hf of the surface. It accepts 4 hydrogen bonds.", "structure_from": "r²SCAN+rVV10 in our DFT code relaxed it, after a search with a learned potential. It's the lowest structure found in which the adsorbate stays whole, but the search also met a lower product of a reaction. In that functional it lies at -1.45 eV from the clean slab and the free adsorbate.", "series": ["Core levels after adsorption of compounds of Mo on aminated monoclinic HfO₂(001), with 3.8 bridging NH₂ and 3.8 bridging OH per nm², changing the ligands", "Core levels after adsorption of the compounds MF6 on aminated monoclinic HfO₂(001), with 3.8 bridging NH₂ and 3.8 bridging OH per nm², changing the central atom M", "Core levels after adsorption of MoF6 on monoclinic HfO₂(001), changing how the surface is ended"], "slab": "The slab was cut from the bulk crystal, with 4 trilayers, of which the lowest is held. NH₃ was split on it, at places that were sought with the learned potential PET-MAD and ranked in r²SCAN+rVV10. Its back has the same ending, which is held too. Here its cell has 24 H, 8 N, 64 O, 32 Hf, Mo and 6 F in all, on 1.06 nm², which makes 0.95 of the added species per nm². The clean face is metastable, as a rearranged form of a slab of 128 atoms lies about 0.5 eV lower in r²SCAN+rVV10.", "definition": "A binding energy is the energy that takes one electron out of that atom's core shell, with the other electrons relaxed and the nuclei held, as in the main line of an X-ray photoelectron spectrum (XPS). It counts from the clean face's vacuum level, with the substrate's own lines held where they are on the clean face, as spectra are aligned in practice. A measured spectrum counts from the sample's Fermi level, and so lies several eV lower, so it's the distances between the lines here, the substrate's included, that compare with one. A shift is this line less the other, so that a positive one is a higher binding energy. Its initial-state part is the change in the depth of the shell's Kohn–Sham level without a hole, and its final-state part is the rest, which is negative where the hole is better screened. Satellites, multiplets and vibrations are left out.", "method": "Plane-wave PAW DFT in VASP 6.6.1, in r²SCAN, HSE06 and PBEsol, all on that one structure, with a cutoff of 450 eV, real-space projectors, Gaussian smearing of 0.05 eV, the Γ point, and the Coulomb kernel cut off across the vacuum. The PAW files are H, N_GW, O, Hf_sv_GW, Mo_sv and F. Each energy is the difference of two self-consistent total energies, with and without the hole (ΔSCF). The hole is spherical and has no spin, and the rest of the core is frozen. The runs have no spin. The electron leaves the slab. Our own classical correction turns the thin slab, with a hole in every cell, into a thick solid with one hole. It treats the hole as a charge in a layered dielectric (after Komsa and Pasquarello, Phys. Rev. Lett. 110, 095505, 2013), whose permittivity is the slab's own answer to a field in r²SCAN. With a hole the bands' fillings are held, with few or no empty bands, so VASP's warnings of too few bands and of their order are expected. The energy is minimised until a step gains under 3 meV, or for at most 16 steps (twice, if those still gain over 30), in PBEsol from the ground state's orbitals, and then in each other functional from the last one's. That aims at the state which grows out of the ground state, though where the hole pulls an empty level down, electrons can drift into it. Charges are Bader's, from critic2, and count the hole's own. They're only a rough guide to a shift, since a hole makes its atom's basin swell, and the border between two atoms of one element moves easily. So a species' gain of Bader electrons overstates what the hole draws from the slab, most of all where its atom is bonded to the surface. A bond here is a distance within about 0.4 Å of the sum of two covalent radii.", "scale": "", "known_errors": "Our lab check was on OH, water and small molecules on oxides, half of them on TiO₂. r²SCAN missed 14 measured shifts between two lines of one element in one sample by 0.30 eV on average, or 11% of their mean size (HSE06 by 0.31 eV and PBEsol by 0.29 eV), and by 1.1 at most, and had the right sign in 14 of the 14 of 0.2 eV or more. It missed 4 distances between lines of unlike elements by 0.34 eV on average, or 0.16% (HSE06 by 0.26 eV and PBEsol by 0.53 eV), and by 0.5 at most. That met our own marks. It had no case like this one, with such a species on this sort of substrate, so these values' errors may be larger. A transition metal's own line in a compound is less sure: r²SCAN missed 6 measured shifts of Ti, Cr, Fe and Co between gases by 0.45 eV on average, or 18% (HSE06 by 0.30 eV). The scale of Mo and Hf is set in a metallic crystal, and carries over to other materials less well. On such scales r²SCAN's binding energies of gases were off from measurements by -0.1 to +0.1 eV for Sn, -1.2 to -0.3 eV for Ti, -1.1 to -0.3 eV for Cr, +0.3 to +0.4 eV for Fe and +0.2 to +0.9 eV for Co (at most 0.3%), and no other element was tested. A distance between such a line and another element's has that error too, and shifts between like compounds should be surer. On the molecules by which we chose the PAW files, r²SCAN's shifts differed on average from those of all-electron PySCF, whose whole core relaxes, by 0.17 eV for Mo (3%; 4 molecules; 0.04 eV in the final-state part alone), 0.03 eV for F (3%; 8 molecules; 0.01 eV in the final-state part alone), 0.04 eV for Hf (2%; 3 molecules; 0.25 eV in the final-state part alone) and 0.03 eV for O (2%; 8 molecules; 0.05 eV in the final-state part alone). In tests on a few insulators and semiconductors, a line moved by 0.03 eV on average and 0.16 at most with the holes twice as far apart, at the same coverage (21 holes, in PBEsol); by 0.03 eV on average and 0.10 at most with a thicker slab (9 holes, in PBEsol); by 0.01 eV on average and 0.08 at most with a finer k-mesh (15 holes, in PBEsol); by 0.03 eV on average and 0.13 at most with a cutoff of 600 eV and exact projectors (9 holes, in r²SCAN). Between our thin slabs of one compound, the distance of the substrate's own lines from each other varies by up to about 0.4 eV (0.7 in SrTiO₃). No shift of a surface species from a free molecule was checked against measurements, and such a one also has the error of the face's vacuum level. The lines are for this coverage, and include the field of the species in the other cells. In three PBEsol tests outside metals, a quarter of the coverage moved a line by 0.14 to 0.37 eV, or 14 to 27% of the species' change to the vacuum level. A line also depends on its structure: bonds 0.02 Å shorter moved one molecule's Hf 4f by 0.22 eV.", "substrate": {"about": "Its own lines are of a hole on one atom near the clean slab's middle, which is only 5 Å under its outermost atoms, moved by their initial-state shifts to the mean of that element's atoms there.", "binding_energy_eV": {"Hf 4f7/2": {"r²SCAN": 20.8, "HSE06": 20.77, "PBEsol": 20.41}, "O 1s": {"r²SCAN": 534.71, "HSE06": 534.7, "PBEsol": 534.81}}, "standard_deviation_of_those_atoms'_levels_in_r²SCAN_eV": {"Hf": 0.02, "O": 0.16}, "electronic_permittivity_in_the_slab's_middle_in_r²SCAN": 4.3, "change_of_the_vacuum_level_from_the_clean_face's_in_r²SCAN_eV": 1.24}, "lines": [{"line": "Mo 3d5/2", "atom": "Mo1", "which_is": "Mo in MoF6, bonded to 6 F, and to O of the surface", "atoms_like_it_with_itself": 1, "bond_lengths_ang": {"F": [1.84, 1.86, 1.87, 1.92, 1.93, 2.09], "surface O": [1.87]}, "height_over_the_clean_face's_outermost_heavy_atom_ang": 1.6, "binding_energy_eV": {"r²SCAN": null, "HSE06": null, "PBEsol": null}}, {"line": "F 1s", "atom": "F2", "which_is": "F in MoF6, bonded to Mo, and to Hf of the surface", "atoms_like_it_with_itself": 2, "bond_lengths_ang": {"Mo": [2.09], "surface Hf": [2.17]}, "height_over_the_clean_face's_outermost_heavy_atom_ang": 0.7, "binding_energy_eV": {"r²SCAN": 689.3, "HSE06": 689.31, "PBEsol": 689.26}, "shifts": [{"from": "free MoF6's F bonded to Mo", "eV": {"r²SCAN": -3.84, "HSE06": -3.9, "PBEsol": -3.84}, "initial-state_part_in_r²SCAN_eV": -2.71, "final-state_part_in_r²SCAN_eV": -1.13}], "in_r²SCAN": {"bader_charge_without_and_with_the_hole_e": [-0.71, -0.02], "species'_gain_of_bader_electrons_with_the_hole": 0.22, "range_of_the_like_atoms'_initial-state_shifts_from_this_one_eV": [0.0, 0.31], "correction_for_the_hole's_images_already_included_eV": 3.25}}, {"line": "F 1s", "atom": "F3", "which_is": "F in MoF6, bonded to Mo", "atoms_like_it_with_itself": 4, "bond_lengths_ang": {"Mo": [1.92]}, "hydrogen_bonds": ["accepted from O, 1.75 Å from the H", "accepted from N, 1.94 Å from the H"], "height_over_the_clean_face's_outermost_heavy_atom_ang": 1.7, "binding_energy_eV": {"r²SCAN": 689.51, "HSE06": 689.6, "PBEsol": 689.48}, "shifts": [{"from": "free MoF6's F bonded to Mo", "eV": {"r²SCAN": -3.63, "HSE06": -3.61, "PBEsol": -3.62}, "initial-state_part_in_r²SCAN_eV": -2.25, "final-state_part_in_r²SCAN_eV": -1.38}], "in_r²SCAN": {"bader_charge_without_and_with_the_hole_e": [-0.62, 0.02], "species'_gain_of_bader_electrons_with_the_hole": 0.31, "range_of_the_like_atoms'_initial-state_shifts_from_this_one_eV": [-0.05, 0.16], "correction_for_the_hole's_images_already_included_eV": 3.38}}, {"line": "Hf 4f7/2", "atom": "Hf4", "which_is": "surface Hf bonded to 6 O and N, and to F of the species", "atoms_like_it_with_itself": 1, "bond_lengths_ang": {"O": [2.01, 2.07, 2.16, 2.22, 2.25, 2.31], "N": [2.29], "species F": [2.58]}, "height_over_the_clean_face's_outermost_heavy_atom_ang": -1.6, "binding_energy_eV": {"r²SCAN": 21.21, "HSE06": 21.22, "PBEsol": 20.78}, "shifts": [{"from": "the substrate's own line", "eV": {"r²SCAN": 0.41, "HSE06": 0.45, "PBEsol": 0.37}, "initial-state_part_in_r²SCAN_eV": 0.35, "final-state_part_in_r²SCAN_eV": 0.06}], "in_r²SCAN": {"bader_charge_without_and_with_the_hole_e": [2.65, 2.79], "correction_for_the_hole's_images_already_included_eV": 3.03}}, {"line": "O 1s", "atom": "O5", "which_is": "surface O bonded to 2 Hf, and to Mo of the species", "atoms_like_it_with_itself": 1, "bond_lengths_ang": {"Hf": [2.2, 2.31], "species Mo": [1.87]}, "height_over_the_clean_face's_outermost_heavy_atom_ang": -0.1, "doubt": "Its energy was slow to settle, probably as electrons drifted into a level that the hole pulls down. So every functional's value may include some or all of that transfer, and a measured line may be split, or lie higher. ", "binding_energy_eV": {"r²SCAN": 536.01, "HSE06": 536.13, "PBEsol": 536.03}, "shifts": [{"from": "the substrate's own line", "eV": {"r²SCAN": 1.3, "HSE06": 1.44, "PBEsol": 1.21}, "initial-state_part_in_r²SCAN_eV": 1.48, "final-state_part_in_r²SCAN_eV": -0.18}], "in_r²SCAN": {"bader_charge_without_and_with_the_hole_e": [-1.12, -0.74], "correction_for_the_hole's_images_already_included_eV": 3.27}}, {"line": "Hf 4f7/2", "atom": "Hf6", "which_is": "surface Hf bonded to 5 O and N, and to F of the species", "atoms_like_it_with_itself": 1, "bond_lengths_ang": {"O": [2.0, 2.08, 2.11, 2.19, 2.28], "N": [2.22], "species F": [2.17]}, "height_over_the_clean_face's_outermost_heavy_atom_ang": -1.2, "binding_energy_eV": {"r²SCAN": 20.67, "HSE06": 20.66, "PBEsol": 20.29}, "shifts": [{"from": "the substrate's own line", "eV": {"r²SCAN": -0.13, "HSE06": -0.12, "PBEsol": -0.12}, "initial-state_part_in_r²SCAN_eV": -0.29, "final-state_part_in_r²SCAN_eV": 0.16}], "in_r²SCAN": {"bader_charge_without_and_with_the_hole_e": [2.64, 2.79], "correction_for_the_hole's_images_already_included_eV": 3.05}}], "agreement_of_the_functionals": {"shifts_whose_sign_they_agree_on": 5, "shifts_whose_sign_they_disagree_on": 0, "their_mean_span": "0.08 eV, or 4% of the shifts' mean size"}, "clean_face's_top_atoms'_binding_energies_in_r²SCAN_eV": ["Hf bonded to 5 O and N, 1.3 Å deep: 20.60", "O bonded to H and 2 Hf, 0.9 Å deep: 535.74", "Hf bonded to 6 O and N, 1.6 Å deep: 20.81", "O bonded to 2 Hf, 0.4 Å deep: 534.07", "O bonded to 3 Hf, 1.8 Å deep: 534.58", "O bonded to 4 Hf, 2.9 Å deep: 535.05"], "structure": {"about": "In Å, with z along the outward normal. The atoms with lines are numbered, and the rest of the species and the slab's nearest atoms follow.", "cell_ang": [[10.179, 0.0, 0.0], [0.0, 10.368, 0.0], [0.0, 0.0, 25.0]], "atoms": ["Mo1 0.00 0.00 0.00", "F2 -1.83 -0.39 -0.93", "F3 -0.40 -1.87 0.14", "Hf4 0.15 1.59 -3.18", "O5 0.78 -0.07 -1.70", "Hf6 -2.76 -1.02 -2.79", "F 1.57 -0.80 0.63", "F -1.16 0.17 1.42", "F -0.73 1.61 -0.76", "F 0.94 1.38 0.83", "H -0.81 -2.15 -1.54", "H 1.17 -2.59 -0.75", "O -4.36 -0.08 -2.05", "O -1.55 0.54 -3.45", "O -0.87 3.30 -2.61", "O -3.31 -2.48 -4.21", "O -0.56 2.22 -5.12", "H -2.82 1.85 -1.32", "H 1.20 2.77 -0.83", "O -0.96 -2.22 -2.50", "Hf 2.31 -1.09 -2.91", "O 1.72 2.69 -4.29", "N -3.67 -2.62 -1.55", "O 1.20 0.01 -4.40", "O -3.81 0.03 -4.52", "N 1.63 2.51 -1.70", "H 2.39 1.89 -1.47", "H -0.24 4.01 -2.25", "H 4.78 -1.20 -2.31", "H -4.21 -2.23 -0.78", "N 1.61 -2.71 -1.66", "H -3.06 -3.32 -1.14", "N -3.52 2.52 -1.65", "O 3.44 0.59 -3.35"]}, "run_times": ["the ground state of a slab in VASP, in PBEsol and then r²SCAN and then HSE06, with its answer to a field (135 atoms): 2,015 s on 16 vCPUs (Intel Xeon).", "a core hole of a slab in VASP, in PBEsol and then r²SCAN and then HSE06, 6 runs (135 atoms): 1,638 to 1,919 s each on 16 vCPUs (AMD EPYC, Intel Xeon)."]}